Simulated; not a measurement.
{"formula": "TaCl4", "space_group": "C2/m", "property": "orbital make-up of the electronic states", "method": {"name": "r²SCAN+rVV10, with Löwdin's projections of the states", "program": "our DFT code", "known_error": "In our tests on 61 crystals, our DFT code and VASP agreed within 0.05 eV on a centre and 1 point on a share nine times in ten, but another choice of orbitals often changes a share by 10 to 60% of itself, and typically moves a centre by 0.1 eV, or by 0.3 for an early metal's d and 0.7 for a metal's p."}, "notes": ["Our DFT code projects the states on free atoms' orbitals, made orthogonal by Löwdin's method, and our own script averages over energy, so counts and shares are approximate.", "A shell's centre is the mean energy of the middle 80% of its filled states, over all its element's atoms, and its marks are the means around their 10% and 90% points. Its count includes its share of the bonds, so a formally empty shell has one too.", "Energies are from the valence-band top, and states are counted down to −17 eV. A shell may have gaps between its marks, so its centre is a mean and needn't be a level. Weight in a distant band can pull a mark far out, and the centre too.", "The shares of the highest filled and the lowest empty state are means over any states that are degenerate with them. Those within 0.3 eV can differ, since a flatter band nearby can outweigh that state.", "The rest of the states lies in shells that aren't named, such as most elements' outer s, or in no orbital, as between the atoms. Most metals' empty p shells aren't projected on, so their neighbours' counts and shares take in part of that weight.", "These states are calculated without spin–orbit coupling, which would split Ta 5d.", "The remaining notes are on the crystal's structure and ground state.", "The gap of a halide in r²SCAN+rVV10 is typically 25 to 35% too narrow, by our tests."], "caution": "The crystal's structure or ground state is in some doubt; see the notes after the results.", "values": {"filled_shells": {"Ta 5d": {"electrons_per_atom": 3.5, "centre_eV": null, "lower_mark_eV": null, "upper_mark_eV": 0.0}, "Cl 3p": {"electrons_per_atom": 5.3, "centre_eV": -3.4, "lower_mark_eV": -5.3, "upper_mark_eV": -1.8}}, "shares_within_0.3_eV_of_the_valence_band_top_percent": {"Ta 5d": 80, "Cl 3p": 16, "the rest": 4}, "shares_within_0.3_eV_of_the_conduction_band_bottom_percent": {"Ta 5d": 66, "Cl 3p": 30, "the rest": 4}, "shares_of_the_highest_filled_state_percent": {"Ta 5d": 79, "Cl 3p": 17, "the rest": 4}, "shares_of_the_lowest_empty_state_percent": {"Ta 5d": 66, "Cl 3p": 29, "the rest": 5}}, "structure": {"cell": {"a": 11.755, "b": 6.752, "c": 8.177, "beta": 131.78}, "sites": [["Ta", "4g", 0, 0.2185, 0], ["Cl", "4i", 0.2172, 0, 0.1814], ["Cl", "4i", 0.3116, 0, 0.8423], ["Cl", "8j", 0.0299, 0.2446, 0.3078]], "relaxed_in": "r²SCAN+rVV10", "starting_structure": "a measured one from the Crystallography Open Database"}, "ground_state": {"method": "r²SCAN+rVV10", "program": "our DFT code", "energy_above_hull_meV_per_atom": 8, "magnetic_order": "none"}, "notes_on_the_results": {"notes": ["Part of Ta 5d lies far down, among the s bands, which pull its lower mark down to −11.5 eV, and can pull its centre too, which comes out at −3.85 eV, so neither is given as a value.", "The remaining notes are on the crystal's structure and ground state.", "Learned potentials relaxed some other structures of this formula and put them higher, and DFT didn't calculate them, so one may still be lower."]}, "run_times": {"this_property": ["Our DFT code, r²SCAN+rVV10 single point with density of states (10 atoms, 5×5×5 k-mesh, 11×11×11 k-mesh for the density of states): 32 s on 16 vCPUs (AMD EPYC)."]}}